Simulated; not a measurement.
{"material": "amorphous SiO₂/largely crystalline HfO₂ with an oxide layer of 75% Pb and 25% Th", "family": "dipole layers between amorphous silica and largely crystalline hafnia", "design": {"dopant": "Pb", "codopant": "Th", "share": 25}, "added_cations_1e14_per_cm2": {"Pb": 5.44, "Th": 1.81}, "method": "Learned potentials made this structure. NEP89 quenched the two films, and PET-MAD relaxed them, and then, with every mass set to 25 u, melted the middle of the stack at 5000 K, held it at 3200 K for 4.5 ps, cooled it to 1400 K in 9 ps and then to 100 K, and relaxed it. r²SCAN at 500 eV (PAW, Γ point, dipole correction) then relaxed it for up to 12 steps, towards 0.12 eV/Å. Atoms tagged 0 stayed where the potentials put them, and those tagged 2 moved as one body. The undoped stacks' and crystalline oxides' values were calculated beforehand in the DFT code, with the same PAW files. A threshold shift is the vacuum step of a blank, which is the same stack with a layer of HfO₂, less this stack's.", "check_against_measurements": "This method missed its check: for six elements, differences between mean shifts were 0.32 V off, where 0.25 was allowed and predicting no change gives 0.44. That supports a large change's direction, and not its size. The other quantities are unchecked. No measured shift was compared for Pb. No measured shift was compared for Th.", "limits": "There is no silicon channel, gate metal or fixed charge, and the layer was put at the interface by hand. The potentials have no explicit long-range electrostatics. PET-MAD's energies favour large dipoles more than r²SCAN's do, so it probably exaggerates differences between layers. The slab's free faces can set its gap. The melt's height is fixed by an assumed volume for each oxide, which the added thickness mostly repeats.", "note": "This is one small glass. Its step scatters from glass to glass by 0.6 to 1.2 V, depending on the layer, so only the mean of many is a prediction. A state's shares are as the DFT code divides it among the atoms, and another division would give other shares.", "zero_of_the_shifts": "The blank only adds HfO₂ to HfO₂, which should shift nothing, yet its vacuum step lies 0.26 ± 0.05 V from that of the stack with no layer, for an unknown cause. So the zero of these shifts is unsure by about that much, and those from the blank were mostly more negative than the measured ones.", "threshold_shift_of_all_cells_V": {"mean": -0.705, "standard_error": 0.078, "cells": 128, "mean_from_the_stack_with_no_layer": -0.44}, "r2SCAN": {"vacuum_step_hafnia_less_silica_eV": -1.489, "slab_gap_eV": 3.968, "highest_filled_state_shares": {"Si": 0.01, "O": 0.73, "Hf": 0.02, "Pb": 0.23, "Th": 0.02}, "lowest_empty_state_shares": {"Si": 0.01, "O": 0.42, "Hf": 0.04, "Pb": 0.51, "Th": 0.02}, "threshold_shift_V": -0.653, "largest_force_left_eV_per_angstrom": 0.083, "dopants": {"Pb": {"effective_coordination_number": 3.44, "oxygen_bond_angstrom": 2.322, "share_of_its_oxygens_on_Si": 0.44, "share_of_its_oxygens_on_Hf": 0.44}, "Th": {"effective_coordination_number": 6.11, "oxygen_bond_angstrom": 2.368, "share_of_its_oxygens_on_Si": 0.5, "share_of_its_oxygens_on_Hf": 0.33}}, "Si_O_Si_bridges": 43, "oxygens_on_one_Si": 10, "O_O_bonds": 0}, "structure_from_the_learned_potentials": {"cell_angstrom": [10.5, 10.5, 30.0], "elements": "Si Si O O O Si O Si Si O O Si O O Si O O O O O O Si O O Si Si Si Si O O O Si O O O O Si O Si O O O O O Si O O O Si O O Si O Si O O Si O O O Si O Si O O O O O Si O Si O Hf O Hf O O O O O O O O O Hf Hf Hf Hf O O O O O O O Hf Hf Hf O O O O O Hf Hf O O O O Hf O Hf O O O Hf O Hf Hf O Hf O O Hf O O O O Hf Hf Hf O Hf O O O O O Hf O Hf O O O O O Pb O O O O O O Pb O Pb Pb O Pb Pb Th Th", "tags": "110100111011100001001011010000100110001000000011011111000101111100111011111111111121212121222112112221222221222212122122121212212121112121111222111111111111111111", "positions_angstrom": [[8.427, 6.142, 12.314], [5.629, 7.472, 9.63], [6.332, 1.3, 5.346], [7.147, 6.409, 13.246], [5.314, 8.679, 8.554], [4.929, 1.329, 6.2], [4.467, 1.947, 12.2], [7.792, 3.509, 10.627], [0.716, 4.96, 13.017], [9.841, 3.925, 7.073], [6.246, 3.28, 11.007], [2.072, 4.39, 15.782], [6.243, 4.146, 17.311], [1.359, 10.039, 5.593], [8.41, 9.022, 7.54], [3.289, 8.158, 5.773], [5.456, 6.79, 6.569], [8.287, 4.743, 11.516], [3.045, 9.826, 7.786], [9.927, 9.384, 7.111], [4.383, 6.57, 10.155], [8.284, 3.799, 7.535], [2.683, 2.494, 10.428], [2.029, 2.917, 16.537], [10.483, 0.13, 6.238], [1.14, 10.222, 12.364], [7.74, 1.018, 6.12], [6.879, 6.454, 7.264], [4.402, 2.863, 6.28], [0.426, 1.409, 7.108], [1.846, 6.074, 12.713], [3.821, 6.833, 6.552], [3.861, 0.31, 5.51], [1.102, 10.461, 13.967], [8.066, 10.025, 11.534], [8.003, 7.577, 6.935], [0.567, 2.962, 7.499], [3.082, 6.84, 8.03], [1.485, 3.589, 10.32], [7.867, 2.301, 7.107], [8.279, 9.181, 9.132], [9.19, 0.723, 5.367], [6.716, 6.516, 8.883], [3.444, 5.372, 5.926], [4.472, 10.071, 8.559], [1.948, 3.514, 6.925], [1.716, 5.447, 16.979], [4.256, 0.26, 10.02], [2.856, 9.693, 6.155], [1.082, 8.599, 12.163], [8.578, 2.127, 10.922], [3.342, 5.741, 9.202], [6.37, 8.205, 10.851], [8.939, 0.855, 11.846], [8.104, 3.951, 9.127], [0.556, 2.949, 9.117], [3.469, 4.04, 6.875], [0.751, 3.861, 11.779], [7.447, 10.14, 6.902], [1.212, 7.757, 14.693], [5.33, 3.34, 12.36], [2.571, 0.264, 11.886], [1.884, 7.62, 13.207], [9.798, 5.768, 13.163], [3.98, 4.497, 8.38], [5.157, 0.792, 7.733], [2.062, 5.084, 9.935], [10.488, 0.458, 11.519], [3.521, 1.266, 11.069], [7.414, 4.981, 6.839], [7.932, 8.684, 10.671], [8.756, 7.418, 11.305], [7.433, 6.632, 20.456], [7.967, 4.777, 19.701], [7.547, 0.808, 20.529], [4.547, 4.736, 12.454], [9.365, 7.454, 20.808], [8.717, 1.145, 13.395], [6.129, 6.818, 15.91], [9.321, 10.206, 20.744], [5.889, 2.667, 21.015], [9.468, 2.372, 20.916], [2.391, 9.534, 24.645], [5.691, 0.152, 20.366], [2.389, 2.85, 23.12], [0.889, 1.257, 17.104], [5.888, 8.099, 23.125], [9.391, 8.816, 18.879], [4.139, 6.696, 22.639], [7.574, 2.241, 19.042], [9.39, 9.53, 24.65], [7.639, 9.218, 22.833], [2.388, 1.474, 24.592], [5.93, 7.9, 20.995], [3.844, 7.737, 18.551], [4.141, 0.185, 24.217], [2.326, 3.817, 19.284], [8.261, 1.192, 17.302], [2.389, 6.724, 24.595], [0.639, 9.217, 22.83], [0.642, 6.696, 22.638], [7.782, 7.428, 18.659], [0.639, 3.967, 22.827], [5.889, 2.851, 23.12], [7.64, 0.183, 24.218], [2.387, 4.282, 24.646], [7.638, 6.698, 22.639], [2.49, 2.861, 21.004], [4.138, 1.446, 22.636], [7.64, 5.434, 24.218], [0.642, 1.446, 22.634], [9.39, 2.85, 23.119], [0.376, 4.85, 19.647], [5.891, 4.279, 24.649], [2.391, 7.897, 21.086], [4.139, 5.434, 24.221], [7.641, 1.446, 22.635], [6.07, 3.796, 19.275], [0.64, 5.433, 24.218], [9.39, 6.721, 24.593], [0.867, 6.628, 20.551], [4.14, 3.968, 22.832], [9.497, 2.82, 17.397], [9.39, 8.1, 23.124], [2.108, 10.28, 16.669], [4.142, 9.22, 22.828], [9.389, 1.47, 24.588], [0.918, 2.343, 19.019], [2.39, 8.1, 23.123], [4.126, 7.072, 20.379], [0.64, 0.185, 24.216], [4.156, 2.852, 18.978], [4.119, 1.344, 20.571], [2.719, 5.572, 20.12], [5.889, 9.528, 24.654], [5.568, 5.583, 19.998], [9.39, 4.28, 24.647], [2.463, 0.265, 20.412], [9.47, 3.496, 19.272], [9.782, 0.666, 16.067], [0.563, 0.847, 20.506], [5.89, 1.468, 24.587], [7.64, 3.968, 22.83], [5.887, 6.719, 24.595], [3.771, 8.163, 15.788], [6.99, 1.544, 15.925], [3.336, 10.152, 14.679], [1.024, 4.303, 14.488], [7.843, 10.218, 18.602], [0.737, 7.83, 19.026], [3.468, 7.986, 13.221], [9.919, 8.425, 16.945], [0.063, 0.103, 18.611], [5.46, 8.582, 17.23], [6.111, 3.24, 13.807], [9.673, 9.249, 14.773], [7.838, 5.86, 16.775], [3.566, 4.779, 15.223], [4.999, 2.797, 15.92], [8.284, 2.925, 14.477], [1.841, 7.814, 16.974], [4.92, 6.324, 13.995]]}, "structure_after_r2SCAN": {"cell_angstrom": [10.5, 10.5, 30.0], "elements": "Si Si O O O Si O Si Si O O Si O O Si O O O O O O Si O O Si Si Si Si O O O Si O O O O Si O Si O O O O O Si O O O Si O O Si O Si O O Si O O O Si O Si O O O O O Si O Si O Hf O Hf O O O O O O O O O Hf Hf Hf Hf O O O O O O O Hf Hf Hf O O O O O Hf Hf O O O O Hf O Hf O O O Hf O Hf Hf O Hf O O Hf O O O O Hf Hf Hf O Hf O O O O O Hf O Hf O O O O O Pb O O O O O O Pb O Pb Pb O Pb Pb Th Th", "tags": "110100111011100001001011010000100110001000000011011111000101111100111011111111111121212121222112112221222221222212122122121212212121112121111222111111111111111111", "positions_angstrom": [[8.584, 6.027, 12.262], [5.636, 7.474, 9.632], [6.332, 1.3, 5.346], [7.32, 6.297, 13.207], [5.314, 8.679, 8.554], [4.929, 1.329, 6.2], [4.507, 1.967, 12.171], [7.878, 3.412, 10.603], [0.887, 4.898, 12.976], [9.841, 3.925, 7.073], [6.327, 3.253, 10.985], [2.28, 4.412, 15.718], [6.512, 3.905, 17.12], [1.359, 10.039, 5.593], [8.41, 9.022, 7.54], [3.289, 8.158, 5.773], [5.456, 6.79, 6.569], [8.476, 4.562, 11.561], [3.045, 9.826, 7.786], [9.927, 9.384, 7.111], [4.388, 6.57, 10.146], [8.284, 3.799, 7.535], [2.772, 2.51, 10.319], [2.235, 3.058, 16.719], [10.483, 0.13, 6.238], [1.232, 10.157, 12.234], [7.74, 1.018, 6.12], [6.879, 6.454, 7.264], [4.402, 2.863, 6.28], [0.426, 1.409, 7.108], [2.007, 6.005, 12.62], [3.821, 6.833, 6.552], [3.861, 0.31, 5.51], [1.231, 10.368, 13.832], [8.173, 9.889, 11.584], [8.003, 7.577, 6.935], [0.567, 2.962, 7.499], [3.082, 6.84, 8.03], [1.537, 3.569, 10.28], [7.867, 2.301, 7.107], [8.279, 9.181, 9.132], [9.19, 0.723, 5.367], [6.716, 6.516, 8.883], [3.444, 5.372, 5.926], [4.472, 10.071, 8.559], [1.948, 3.514, 6.925], [1.851, 5.639, 16.664], [4.343, 0.264, 10.015], [2.856, 9.693, 6.155], [1.258, 8.532, 11.988], [8.597, 1.974, 10.777], [3.347, 5.746, 9.198], [6.412, 8.17, 10.854], [9.028, 0.76, 11.757], [8.104, 3.951, 9.127], [0.556, 2.949, 9.117], [3.469, 4.04, 6.875], [0.861, 3.776, 11.767], [7.447, 10.14, 6.902], [1.472, 7.755, 14.526], [5.412, 3.332, 12.326], [2.627, 0.29, 11.782], [2.09, 7.573, 13.024], [9.979, 5.732, 13.115], [3.98, 4.497, 8.38], [5.157, 0.792, 7.733], [2.056, 5.087, 9.906], [10.559, 0.352, 11.386], [3.591, 1.299, 11.012], [7.414, 4.981, 6.839], [7.987, 8.598, 10.655], [8.815, 7.285, 11.201], [7.744, 6.326, 20.246], [8.264, 4.487, 19.502], [7.819, 0.528, 20.276], [4.647, 4.729, 12.419], [9.671, 7.131, 20.627], [8.874, 1.147, 13.288], [6.362, 6.662, 15.878], [9.61, 9.899, 20.476], [6.23, 2.299, 20.783], [9.746, 2.054, 20.708], [2.706, 9.149, 24.411], [5.988, -0.173, 20.081], [2.703, 2.464, 22.885], [1.091, 1.127, 16.932], [6.203, 7.713, 22.891], [9.66, 8.564, 18.661], [4.454, 6.31, 22.405], [7.868, 1.985, 18.809], [9.705, 9.145, 24.416], [7.953, 8.832, 22.598], [2.703, 1.088, 24.358], [6.236, 7.577, 20.78], [4.164, 7.561, 18.354], [4.456, -0.201, 23.983], [2.621, 3.484, 19.03], [8.466, 0.99, 17.043], [2.704, 6.339, 24.361], [0.954, 8.832, 22.595], [0.957, 6.311, 22.404], [8.075, 7.173, 18.467], [0.954, 3.582, 22.593], [6.204, 2.465, 22.886], [7.955, -0.202, 23.984], [2.702, 3.897, 24.412], [7.952, 6.312, 22.405], [2.808, 2.517, 20.772], [4.453, 1.061, 22.402], [7.954, 5.048, 23.984], [0.956, 1.06, 22.4], [9.704, 2.464, 22.885], [0.685, 4.549, 19.411], [6.205, 3.893, 24.414], [2.704, 7.543, 20.857], [4.454, 5.048, 23.986], [7.955, 1.06, 22.401], [6.358, 3.501, 19.065], [0.955, 5.048, 23.983], [9.704, 6.335, 24.358], [1.168, 6.326, 20.291], [4.454, 3.583, 22.597], [9.782, 2.582, 17.189], [9.704, 7.714, 22.889], [2.448, 10.303, 16.431], [4.457, 8.835, 22.594], [9.704, 1.084, 24.354], [1.157, 2.049, 18.872], [2.705, 7.715, 22.888], [4.437, 6.759, 20.122], [0.955, -0.201, 23.981], [4.475, 2.527, 18.762], [4.412, 1.01, 20.321], [3.035, 5.277, 19.76], [6.203, 9.142, 24.42], [5.876, 5.279, 19.789], [9.705, 3.895, 24.412], [2.764, -0.067, 20.15], [9.757, 3.216, 19.082], [10.02, 0.45, 15.894], [0.863, 0.527, 20.279], [6.205, 1.083, 24.353], [7.955, 3.583, 22.595], [6.201, 6.334, 24.36], [4.098, 8.102, 15.566], [7.179, 1.395, 15.705], [3.605, 10.061, 14.389], [1.255, 4.196, 14.416], [8.148, 9.987, 18.332], [0.994, 7.595, 18.836], [3.668, 7.94, 13.006], [10.176, 8.239, 16.727], [0.429, -0.186, 18.36], [5.771, 8.468, 17.094], [6.232, 3.21, 13.743], [9.887, 9.049, 14.594], [8.114, 5.666, 16.582], [3.801, 4.671, 15.181], [5.163, 2.628, 15.779], [8.427, 2.918, 14.347], [2.131, 7.875, 16.81], [5.096, 6.294, 13.969]]}, "run_times": ["melt and quench of 2 cells with the learned potential PET-MAD, 64 runs (162 atoms): 2,107 to 6,017 s each on 4 vCPUs (AMD EPYC, Intel Xeon).", "r²SCAN relaxation, 128 runs (162 atoms): 150 to 1,161 s each on 16 vCPUs (AMD EPYC, Intel Xeon).", "HSE06 single point, 4 runs (162 atoms): 513 to 1,019 s each on 16 vCPUs (AMD EPYC, Intel Xeon)."]}